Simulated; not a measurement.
{"formula": "Ac2ScMoO6", "space_group": "P2_1/c", "property": "a calculation that gave no result", "of": {"calculation": "magnetocrystalline anisotropy", "settings": {"functional": "r2SCAN", "self-consistent": false}}, "method": {"name": "magnetocrystalline anisotropy, for the crystal as relaxed in r²SCAN+U (U = 2.7 eV on Mo)", "program": "dft"}, "notes": ["The remaining notes are on the crystal's structure and ground state.", "The gap in r²SCAN+U may be too narrow, but a U on Mo or W can also open a gap in a crystal that is really a metal.", "r²SCAN+U can choose the wrong magnetic order, or give one to a crystal that really has none."], "structure": {"cell": {"a": 5.816, "b": 5.851, "c": 10.067, "beta": 125.18}, "sites": [["Sc", "2a", 0, 0, 0], ["Ac", "4e", 0.243, 0.0342, 0.7502], ["Mo", "2d", 0.5, 0, 0.5], ["O", "4e", 0.1673, 0.2149, 0.4562], ["O", "4e", 0.2428, 0.7114, 0.458], ["O", "4e", 0.3276, 0.0218, 0.2478]], "relaxed_in": "r²SCAN+U (U = 2.7 eV on Mo)", "starting_structure": "a calculated one from the Alexandria database"}, "ground_state": {"method": "r²SCAN+U", "program": "dft", "energy_above_hull_meV_per_atom": 0, "magnetic_order": "antiferromagnetic"}, "notes_on_the_results": {"notes": ["The anisotropy is not settled, since second variation couldn't be solved, and self-consistent runs alone aren't made for an order of so low a symmetry. The finest k-mesh has 36 points, with a smearing of 0.05 eV."]}, "run_times": {"this_calculation": ["r²SCAN single point with force-theorem magnetic anisotropy, stopped by an error (20 atoms, 36 k-points, spin-polarised): 81 s on 16 vCPUs (AMD EPYC).", "r²SCAN single point (20 atoms, 36 k-points, spin-polarised): 30 s on 16 vCPUs (Intel Xeon).", "pymatgen, Ewald sums of magnetic dipoles: 1 s on 4 vCPUs (AMD EPYC).", "Together these used 30 vCPU-minutes."]}}